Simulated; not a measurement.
{"material": "amorphous Ge₄₆As₁₇Te₂₄Se₁₃", "nominal_atomic_percent": {"As": 17.0, "Ge": 46.0, "Se": 13.0, "Te": 24.0}, "how_its_cells_were_made": "A learned potential (a NEP) cooled 6 melts of about 100 atoms (starting temperature 1200 K) at 0.7 K/ps, under 0.3 GPa, and another, PET-MAD, annealed them. VASP, in r²SCAN+rVV10 without spin, then relaxed each glass's atoms and volume at 0 K. The melts were cooled under a load, which was chosen to bring six trial glasses near their measured densities. So fast a quench leaves more disorder than a real glass has, and the composition may really crystallise or unmix.", "cells": 6, "density": {"method": "The volume that VASP's r²SCAN+rVV10 gave after the learned potential's quench.", "known_error": "It was about 4% under the measured density in 32 chalcogenide glasses and films.", "g_per_cm3": 5.22}, "thermal_conductivity": {"method": "Calculated by the harmonic theory of Allen and Feldman, in r²SCAN+rVV10 without spin, by our plane-wave PAW DFT code. That relaxed each cell's atoms again at its volume, to 0.003 eV/Å, and found its force constants by perturbation theory, at 300 eV and Γ. They were interpolated to 4×4×4 wavevectors, with the long-ranged forces of the Born charges. Those forces are left out in cells 1, 3, 4 and 5, and the levels there are smeared by 0.05 eV. A mode's diffusivity sums its couplings to the others by the heat flux, and we gave that sum's delta function a Gaussian's standard deviation of 0.4 to 0.42 meV, which is four spacings of the lower half of the modes. The modes have Bose–Einstein statistics, and the structure is frozen at every temperature. Anharmonicity, the long free paths of sound waves, any electrons' heat and a film's interfaces are left out.", "known_error": "It usually reads low, and it failed its check on changes. For about 35 chalcogenide glasses and films at room temperature, it gave a median of about 0.75 of the measured value, and 0.6 to 1.15 for eight in ten. Most bulk selenides read about 0.7, as did Ge₂Sb₂Te₅, the best-measured film, while one laboratory's films and two Te-rich glasses mostly read high. It followed the changes among bulk Ge–Ga–Se glasses, but among like tellurides it did worse than assuming none. Other temperatures are unchecked, and many such glasses soften or crystallise below 600 K.", "numerical_tests": "In tests on about ten chalcogenide cells, another k-point moved the value at 300 K by up to 4%, and the recommended 500 eV by about 1% at most. Leaving out the Born charges' forces lowered it by 2 to 6%. VASP's force constants, with our own sum, gave 7% more in one cell. Twice the atoms moved GeSe₂'s by −1 ± 3%.", "at_300_k_w_per_m_k": 0.18, "its_standard_error_over_the_cells": 0.006, "by_cell_at_300_k_w_per_m_k": {"1": 0.186, "2": 0.181, "3": 0.188, "4": 0.16, "5": 0.197, "6": 0.167}, "thermal_diffusivity_at_300_k_mm2_per_s": 0.126, "by_temperature_w_per_m_k": {"100 K": 0.162, "150 K": 0.172, "200 K": 0.177, "250 K": 0.179, "300 K": 0.18, "400 K": 0.181, "500 K": 0.182, "600 K": 0.182}, "notes_on_the_results": {"cautions": ["Cell 5: Its response to a field was very uneven, or off by over 10% by the program's estimate, so it was run again without the field."]}}, "minimum_thermal_conductivity": {"method": "Cahill and Pohl's formula, for comparison, with the speeds of sound from Voigt's averages of VASP's r²SCAN+rVV10 elastic constants. For those a learned potential proposed how the ions follow a strain.", "known_error": "It reads high. For about 35 chalcogenides, the value at 300 K was a median 1.3 times the measured one, and 1.1 to 2.1 for eight in ten. Such cells' Young's moduli average about 14% under the measured ones, so the speeds are probably a little low.", "longitudinal_and_transverse_speeds_km_per_s": [2.89, 1.62], "at_300_k_w_per_m_k": 0.36, "at_high_temperature_w_per_m_k": 0.37}, "thermodynamics": {"method": "Our harmonic sums over the same r²SCAN+rVV10 modes of our DFT code, at constant volume.", "known_error": "They weren't checked against measurements. They leave out anharmonicity, expansion, the glass transition and the configurational entropy.", "heat_capacity_j_per_g_k": {"100 K": 0.205, "150 K": 0.242, "200 K": 0.26, "250 K": 0.269, "300 K": 0.274, "400 K": 0.279, "500 K": 0.282, "600 K": 0.283}, "vibrational_entropy_at_300_k_j_per_k_and_mole_of_atoms": 41.0, "zero_point_energy_mev_per_atom": 25.4}, "vibrations": {"method": "Our sums over the same harmonic r²SCAN+rVV10 modes and Allen–Feldman diffusivities of our DFT code, with the cells pooled. A participation ratio is 1 where all atoms share a mode's energy equally.", "known_error": "They weren't checked against measurements. In four cells of various glasses, VASP's wavenumbers agreed within about 5 cm⁻¹ (root mean square). So small a cell describes the lowest band poorly, and overstates a localised mode's participation ratio.", "columns": ["per cent of the modes", "their mean diffusivity in mm²/s", "per cent of the conductivity at 300 K", "their mean participation ratio at Γ", "per cent of the infrared intensity at Γ, by the Born charges of cells 2 and 6"], "by_wavenumber_per_cm": {"0 to 20": [1.1, 0.786, 7.2, 0.23, 0.1], "20 to 40": [6.9, 0.339, 19.5, 0.38, 3.1], "40 to 60": [10.9, 0.249, 22.4, 0.44, 4.9], "60 to 80": [12.6, 0.19, 19.7, 0.47, 6.2], "80 to 100": [10.9, 0.146, 13.0, 0.46, 5.9], "100 to 120": [6.8, 0.094, 5.2, 0.36, 6.7], "120 to 140": [5.0, 0.055, 2.2, 0.24, 7.9], "140 to 160": [6.1, 0.047, 2.3, 0.22, 10.0], "160 to 180": [6.8, 0.042, 2.3, 0.21, 12.1], "180 to 200": [6.6, 0.035, 1.8, 0.18, 8.9], "200 to 220": [7.0, 0.03, 1.6, 0.17, 8.4], "220 to 240": [7.2, 0.025, 1.4, 0.16, 10.6], "240 to 260": [6.6, 0.021, 1.0, 0.14, 7.9], "260 to 280": [4.4, 0.014, 0.4, 0.09, 5.4], "280 to 300": [1.2, 0.004, 0.0, 0.04, 1.7], "300 to 320": [0.1, 0.0, 0.0, 0.03, 0.2]}}, "run_times": ["r²SCAN+rVV10 relaxation, perturbation theory and Allen–Feldman sums in our DFT code, 4 runs (98 to 102 atoms): 732 to 1,002 s each on 16 vCPUs (AMD EPYC).", "r²SCAN+rVV10 relaxation, perturbation theory with a field and Allen–Feldman sums in our DFT code, 3 runs (98 to 102 atoms): 937 to 1,090 s each on 16 vCPUs (AMD EPYC)."]}